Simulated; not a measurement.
{"formula": "FeIr5", "space_group": "P-62m", "property": "magnetocrystalline anisotropy and orbital moments", "method": {"name": "r²SCAN with spin–orbit coupling, in the projected form, by second variation, summed by tetrahedra", "program": "dft", "known_error": "On 20 ferromagnetic metals in our tests, given their measured structures and orders, it had the measured easy direction for 16 and the anisotropy constant within a factor of two for 10, but another order can reverse its sign. r²SCAN has no unique form for spins that can tilt. On 60 random magnets with small cells, in the DFT code but with smearing, older PAW data and coarser k-meshes, the spin–orbit part in its multicollinear form, which we trust less, differed from the projected form's by a median of 21%, and had the other sign for 6. In the projected form, second variation came within 10% of self-consistent runs for 56 of the 58 of those that had both."}, "notes": ["In the calculated order, spins are opposed in all of the Fe–Fe pairs at 4.36 Å and in none at 4.71 Å. The real crystal's pattern can be another.", "With so heavy an element, second variation can be a third off a self-consistent result.", "The anisotropy is for 0 K, and includes the dipolar energy. We haven't tested the orbital moments against measurements.", "An element's sites are numbered as they come in the structure.", "The remaining notes are on the crystal's structure and ground state.", "r²SCAN puts the magnetic metals Cr, Fe and Co too low in energy beside many of their compounds, so one that has been made can seem unstable, most of all where that element is among its competing phases.", "r²SCAN can give a metal moments that are too large, or that the real one lacks, and can choose the wrong order."], "caution": "The crystal's structure or ground state is in some doubt; see the notes after the results.", "structure": {"cell": {"a": 4.71, "c": 4.357}, "sites": [["Fe", "1a", 0, 0, 0], ["Ir", "2c", "1/3", "2/3", 0], ["Ir", "3g", 0.3333, 0, 0.5]], "relaxed_in": "r²SCAN", "starting_structure": "a calculated one from the Alexandria database"}, "values": {"anisotropy_constant_MJ_per_m3": 1.98, "anisotropy_energy_meV_per_magnetic_atom": 1.0, "easy_axis": "c", "direction_is_clear_of_the_k_point_error": true, "orbital_moments_μB": {"spins along c": {"Fe": 0.096, "Ir1": 0.045}, "spins along a": {"Fe": 0.075, "Ir1": 0.019}}}, "ground_state": {"method": "r²SCAN", "program": "dft", "energy_above_hull_meV_per_atom": 69, "magnetic_order": "antiferromagnetic"}, "notes_on_the_results": {"notes": ["Spin–orbit coupling is added to the collinear state by second variation. In r²SCAN the spin moments within atomic spheres are Fe ±3.21, Ir1 ±0.04 μB.", "The easy axis is c. Spins at right angles to it, along a, cost 1.03 meV per magnetic atom more, so K = 1.98 MJ/m³, to within about 0.32 from the k-points and how they are summed.", "In meV per magnetic atom, the energy along a less that along c is made of +1.41 from spin–orbit coupling in second variation with smearing, −0.34 from removing the smearing and −0.04 from the dipolar fields between the atoms (without a sample's shape). Half the change in each element's spin–orbit energy is Fe +0.15, Ir +1.01. That splits what two elements cause together equally between them, and would add up to the first part if second order were exact.", "Orbital moments are means over a site's atoms, projected on orthogonalised (Löwdin) atomic orbitals, in second variation, and positive where parallel to the atom's spin.", "The dipolar part is summed over the spin density of the run without spin–orbit coupling. It leaves out each atom's field on itself, taking an atom to be all the points that lie nearest to it.", "In its projected form, r²SCAN sees the spin density only along the direction that is being tested, so a tilt of the spins away from that direction has no exchange field.", "The finest k-mesh has 8,640 points. The directions' energies are summed on it by tetrahedra, which have no smearing but converge more slowly with the k-mesh. The density, the spin and orbital moments and the elements' shares have a Gaussian smearing of 0.1 eV. The PAW data and the cutoff, of 627 eV, are the defaults of the DFT code.", "The remaining notes are on the crystal's structure and ground state.", "Another structure of this formula, one from Alexandria in space group Cmmm, lies 47 meV per atom below the crystal."]}, "run_times": {"this_property": ["r²SCAN single point (12 atoms, 320 k-points, spin-polarised): 24 s on 8 vCPUs (Intel Xeon).", "NumPy and SciPy, dipolar sum over the spin density: 5 s on 8 vCPUs (Intel Xeon).", "r²SCAN single point with force-theorem magnetic anisotropy, continued from the converged state, 2 runs (12 atoms, 320 k-points, spin-polarised): 3.9 min (2,560-point k-mesh for the non-self-consistent bands) and 7.8 min (8,640-point k-mesh for the non-self-consistent bands) on 8 vCPUs (Intel Xeon).", "Together these used 97 vCPU-minutes."]}}